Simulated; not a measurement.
{"title": "In dissolved in NiSi₂", "series": ["Guests in NiSi₂, between the sites", "Guests in NiSi₂, on the Ni site", "Guests in NiSi₂, on the Si site", "In in silicides, between the sites", "In in silicides, on a metal's site", "In in silicides, on a non-metal's site"], "method": "Plane-wave PAW DFT in our DFT code, in a neutral periodic cell of the ideal crystal, of fixed size, at 0 K, with no zero-point energy or spin–orbit coupling. The learned potential PET-MAD-S 1.6 proposed starting structures, and gives none of the values. r²SCAN relaxed them with quicker settings: a 2×2×2 k-mesh, a smearing of 0.2 eV, coarser grids, larger cores for a host's late metals, and plane waves that fade out around 390 eV. r²SCAN's energies are single points at those structures, on a 5×5×5 mesh (interpolated from a coarser one) with that cutoff at 510 eV and a search for lower electronic and magnetic states, and are extrapolated from a smearing of 0.1 eV to none. PBEsol, RPBE and optB86b-vdW gave single points on the coarse mesh, with spin only where r²SCAN has moments and with those structures stretched to each one's own lattice, and take r²SCAN's correction for the mesh.", "definitions": "A solution energy is that of putting one guest atom in the crystal, and is positive where that costs energy. The guest comes from body-centred tetragonal In. A removed host atom goes to a reservoir at either of two limits. Each is where the host meets that pure element (face-centred cubic Ni; diamond-cubic Si) or, if that comes first, where the other element's vacancies cost nothing. Each method has its own limits, which are named as in r²SCAN. These are outer bounds, which ignore antisites, the host's other compounds and any that the guest would form. A relaxation volume is by how much the defect would swell a free crystal, from the cell's pressure. The strain energy is roughly what that swelling would take off the solution energy, and hasn't been taken off. A route's highest saddle includes the making of any vacancy, and so is its activation energy in equilibrium, along its easiest direction. Routes and sites that aren't listed aren't compared, and may be lower.", "known_errors": "These solution energies haven't been checked against measurements. Interstitials' barriers in compounds haven't been checked against measurements. In compounds, activation energies were on average 51% off the measured ones, and 9 of 10 were too high. That misses our mark for the values. In tests, a final mesh 1.6 times as dense moved 9 solution energies by 0.03 eV on average (0.9% of their size, and 0.06 eV at most). Cells of twice the size moved 15 solution energies by 0.05 eV on average (1.4% of their size, and 0.19 eV at most). VASP in our DFT code's place moved 9 solution energies by 0.01 eV on average (0.3% of their size, and 0.03 eV at most).", "doubts": ["Some of these results are doubtful; see the notes after them."], "host": {"name": "NiSi₂", "structure": "fluorite", "space_group": "Fm-3m (225)", "r²SCAN lattice constants, Å": [5.386, 5.386, 5.386], "r²SCAN bulk modulus, GPa": 161, "supercell": "192 sites, at least 15.23 Å from their images", "formation energy, eV per atom": {"r²SCAN": -0.35, "PBEsol": -0.45, "RPBE": -0.31, "optB86b-vdW": -0.33}, "r²SCAN mean Bader charges, e": {"Ni": -0.97, "Si": 0.49}, "r²SCAN chemical potentials, in eV from the pure elements'": {"Ni-rich (where Si vacancies cost nothing)": {"Ni": -0.71, "Si": -0.17}, "Si-rich": {"Ni": -1.05, "Si": 0.0}}}, "sites": {"on the Ni site": {"solution energy, eV": {"against pure Ni": {"r²SCAN": 5.69, "PBEsol": 5.28, "RPBE": 4.88, "optB86b-vdW": 4.95}, "Ni-rich (where Si vacancies cost nothing)": {"r²SCAN": 4.97, "PBEsol": 5.28, "RPBE": 4.88, "optB86b-vdW": 4.95}, "Si-rich": {"r²SCAN": 4.64, "PBEsol": 3.93, "RPBE": 3.94, "optB86b-vdW": 3.97}}, "agreement": "r²SCAN, PBEsol, RPBE and optB86b-vdW put its value against pure Ni from 4.88 to 5.69 eV, a spread of 14% of r²SCAN's value.", "in r²SCAN": {"guest's nearest atoms' distances, Å": {"Si": [2.6, 2.6, 2.6, 2.6, 2.6, 2.6, 2.6, 2.6]}, "guest's Bader charge, e": 0.2, "guest's Bader volume, Å³": 16.8, "guest's moment, μB": 0.0, "relaxation volume, Å³": 26.9, "those distances in the perfect crystal, Å": {"Si": [2.33, 2.33, 2.33, 2.33, 2.33, 2.33, 2.33, 2.33]}, "guest's distance from the site, Å": 0.0, "largest move of a host atom, Å": 0.27, "strain energy of the fixed cell, eV": 0.15, "atoms around the guest (x y z from it, Å)": "Si -1.50 -1.50 -1.50; Si 1.50 1.50 1.50; Si -1.50 -1.50 1.50; Si 1.50 -1.50 1.50; Si 1.50 -1.50 -1.50; Si -1.50 1.50 1.50; Si -1.50 1.50 -1.50; Si 1.50 1.50 -1.50"}}, "on the Si site": {"solution energy, eV": {"against pure Si": {"r²SCAN": 0.79, "PBEsol": 0.98, "RPBE": 0.96, "optB86b-vdW": 0.85}, "Ni-rich (where Si vacancies cost nothing)": {"r²SCAN": 0.63, "PBEsol": 0.3, "RPBE": 0.49, "optB86b-vdW": 0.36}, "Si-rich": {"r²SCAN": 0.79, "PBEsol": 0.98, "RPBE": 0.96, "optB86b-vdW": 0.85}}, "agreement": "r²SCAN, PBEsol, RPBE and optB86b-vdW put its value against pure Si from 0.79 to 0.98 eV, a spread of 24% of r²SCAN's value.", "in r²SCAN": {"guest's nearest atoms' distances, Å": {"Ni": [2.48, 2.48, 2.48, 2.48], "Si": [2.74, 2.74, 2.74, 2.74, 2.74, 2.74]}, "guest's Bader charge, e": 0.59, "guest's Bader volume, Å³": 15.5, "guest's moment, μB": 0.0, "relaxation volume, Å³": 8.7, "those distances in the perfect crystal, Å": {"Ni": [2.33, 2.33, 2.33, 2.33], "Si": [2.69, 2.69, 2.69, 2.69, 2.69, 2.69]}, "guest's distance from the site, Å": 0.0, "largest move of a host atom, Å": 0.15, "strain energy of the fixed cell, eV": 0.02, "atoms around the guest (x y z from it, Å)": "Ni -1.43 1.43 1.43; Ni 1.43 -1.43 1.44; Ni 1.43 1.44 -1.43; Ni -1.44 -1.44 -1.43; Si 0.00 0.00 -2.74; Si 0.00 -2.74 0.00; Si 2.74 0.00 0.00; Si -2.74 0.00 0.00; Si 0.00 2.74 0.00; Si 0.00 0.00 2.74"}}, "added, as an interstitial": {"solution energy, eV": {"r²SCAN": 5.32, "PBEsol": 4.72, "RPBE": 4.54, "optB86b-vdW": 4.63}, "agreement": "r²SCAN, PBEsol, RPBE and optB86b-vdW put it from 4.54 to 5.32 eV, a spread of 15% of r²SCAN's value.", "in r²SCAN": {"form": "The guest is on a site of Si, 0.14 Å from its centre. An atom of Si (3.7 Å from the guest) lies off the sites, 2.22 Å from an atom of Si.", "guest's nearest atoms' distances, Å": {"Ni": [2.52, 2.52, 2.52, 2.52], "Si": [2.73, 2.73, 2.73, 2.79, 2.79, 2.83]}, "guest's Bader charge, e": 0.59, "guest's Bader volume, Å³": 16.0, "guest's moment, μB": 0.0, "relaxation volume, Å³": 27.9, "atoms around the guest (x y z from it, Å)": "Ni 1.55 1.55 -1.23; Ni -1.57 -1.57 -1.19; Ni -1.45 1.38 1.54; Ni 1.38 -1.45 1.54; Si -0.43 -0.43 -2.66; Si 2.73 -0.01 0.14; Si -0.01 2.73 0.14; Si -0.05 -2.79 0.16; Si -2.79 -0.05 0.16; Si -0.03 -0.03 2.83", "strain energy of the fixed cell, eV": 0.16}}}, "compared": {"Ni-rich (where Si vacancies cost nothing)": {"lowest of these sites": {"r²SCAN": "Si site", "PBEsol": "Si site", "RPBE": "Si site", "optB86b-vdW": "Si site"}, "each route's highest saddle over the guest on its lowest site, or in a pair with a vacancy where that lies lower, eV": {"as an interstitial": {"r²SCAN": 7.17, "PBEsol": 6.64, "RPBE": 5.94, "optB86b-vdW": 6.25}, "by Si vacancies": {"r²SCAN": 1.38, "PBEsol": 1.25, "RPBE": 1.21, "optB86b-vdW": 1.17}}, "such a pair's depth under the lowest site, with its vacancy paid for and with no clusters, eV": {"on Si sites": {"r²SCAN": 0.18, "PBEsol": 0.14, "RPBE": 0.05, "optB86b-vdW": 0.08}}, "lowest of these routes": {"r²SCAN": "by Si vacancies", "PBEsol": "by Si vacancies", "RPBE": "by Si vacancies", "optB86b-vdW": "by Si vacancies"}}, "Si-rich": {"lowest of these sites": {"r²SCAN": "Si site", "PBEsol": "Si site", "RPBE": "Si site", "optB86b-vdW": "Si site"}, "each route's highest saddle over the guest on its lowest site, or in a pair with a vacancy where that lies lower, eV": {"as an interstitial": {"r²SCAN": 6.83, "PBEsol": 5.82, "RPBE": 5.42, "optB86b-vdW": 5.68}, "by Si vacancies": {"r²SCAN": 1.37, "PBEsol": 1.79, "RPBE": 1.63, "optB86b-vdW": 1.59}}, "such a pair's depth under the lowest site, with its vacancy paid for and with no clusters, eV": {"on Si sites": {"r²SCAN": 0.01, "PBEsol": -0.54, "RPBE": -0.42, "optB86b-vdW": -0.41}}, "lowest of these routes": {"r²SCAN": "by Si vacancies", "PBEsol": "by Si vacancies", "RPBE": "by Si vacancies", "optB86b-vdW": "by Si vacancies"}}}, "notes_on_the_results": {"doubts": ["The route by Si vacancies has doubts, which its own record lists."]}, "run_times": ["r²SCAN relaxation of the perfect supercell, in our DFT code (192 atoms): 103 s on 16 vCPUs (AMD EPYC).", "r²SCAN single points at the full cutoff, on the fine mesh with a search for lower electronic states, and on the coarse mesh, in our DFT code, 6 runs (192 to 193 atoms): 65 to 79 s each on one H100.", "single points in PBEsol, RPBE, optB86b-vdW, in our DFT code, 4 runs (192 to 193 atoms): 13 to 29 s each on one H100.", "relaxations of a reference crystal or molecule in each functional, in our DFT code, 8 runs (1 to 8 atoms): 6 to 19 s each on 8 vCPUs (AMD EPYC).", "a search for single sites' forms with the learned potential PET-MAD-S 1.6, which only proposes structures, 2 runs (192 atoms): 149 to 177 s each on 8 vCPUs (AMD EPYC, Intel Xeon).", "r²SCAN relaxations of one site, in our DFT code, 2 runs (192 atoms): 126 to 146 s each on 8 vCPUs (AMD EPYC 9755, Intel Xeon 6975P-C).", "a search for forms and paths with the learned potential PET-MAD-S 1.6, which only proposes structures, 2 runs (193 atoms): 3,135 to 4,490 s each on 16 vCPUs (AMD EPYC).", "a stretch of the search for the lowest path, which is many r²SCAN relaxations and elastic bands, in our DFT code (193 atoms): 650 s on one H100."]}